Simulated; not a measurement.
{"formula": "CaBiGaB2O7", "space_group": "Cmm2", "property": "Seebeck coefficient against doping and temperature", "of": {"carriers": "holes"}, "method": {"name": "Boltzmann equation at a constant relaxation time, on HSE06's bands with spin–orbit coupling, as our own script fitted them to its levels and r²SCAN's", "program": "The DFT code and BoltzTraP2 26.3.1", "known_error": "In our only tests with gaps over 1 eV in r²SCAN, on three oxides and TiCoSb, whose gaps reach 2.2 eV, it fell short of all 14 measured coefficients, typically by a third."}, "notes": ["BoltzTraP2 interpolated the bands from 109 k-points that symmetry leaves distinct, and misses further points near the edges by about 1 meV.", "Each mass is that of one parabolic band with as many holes and the same conductivity or Seebeck coefficient.", "The values without an axis are for grains of all orientations side by side.", "While one sign of carrier conducts, the coefficient depends on how the relaxation time changes with energy, and not on its length. The second set of values has scattering in proportion to the density of states, which in doped crystals missed measurements by more, nearly always falling short, and sometimes had the wrong sign.", "Doping only moves the Fermi level in the static crystal's bands, which is crude at 10²¹ per cm³. Phonon drag and polarons are left out, and whether the crystal can be so doped or so heated isn't calculated.", "The remaining notes are on the crystal's structure and ground state.", "With spin–orbit coupling a gap in r²SCAN is usually too narrow, so it needn't be nearer the real one than the gap without."], "caution": "Some of these results are doubtful; see the notes after them.", "structure": {"cell": {"a": 10.483, "b": 10.482, "c": 4.794}, "sites": [["Ca", "4e", 0, 0.1622, 0], ["Bi", "4d", 0.3326, 0, 0.0084], ["Ga", "4c", 0.25, 0.25, 0.5054], ["B", "4d", 0.1311, 0, 0.4488], ["B", "4e", 0, 0.3646, 0.5611], ["O", "2a", 0, 0, 0.3476], ["O", "2b", 0, 0.5, 0.6568], ["O", "4d", 0.1448, 0, 0.7445], ["O", "4e", 0, 0.3501, 0.2695], ["O", "8f", 0.1146, 0.3068, 0.7131], ["O", "8f", 0.1923, 0.1141, 0.2986]], "relaxed_in": "r²SCAN", "starting_structure": "a calculated one from the Materials Project"}, "values": {"net_doping_per_cm3": [1e+18, 1e+19, 1e+20, 1e+21], "seebeck_coefficient_microvolt_per_K": {"300 K": [646, 448, 256, 100], "600 K": [750, 551, 354, 168], "900 K": [796, 598, 400, 206]}, "seebeck_coefficient_with_scattering_by_density_of_states_microvolt_per_K": {"300 K": [574, 376, 184, 18], "600 K": [681, 483, 286, 104], "900 K": [756, 558, 361, 178]}, "seebeck_coefficient_by_axis_microvolt_per_K": {"a": {"300 K": [697, 499, 311, 162], "600 K": [797, 598, 401, 207], "900 K": [825, 627, 428, 229]}, "b": {"300 K": [650, 452, 260, 99], "600 K": [755, 556, 360, 174], "900 K": [804, 606, 408, 214]}, "c": {"300 K": [632, 434, 240, 75], "600 K": [726, 528, 331, 143], "900 K": [774, 576, 378, 184]}}, "conductivity_over_relaxation_time_1e18_per_ohm_m_s": {"300 K": [0.0089, 0.089, 0.85, 6.0], "600 K": [0.0047, 0.047, 0.46, 3.8], "900 K": [0.0032, 0.032, 0.32, 2.8]}, "conductivity_over_relaxation_time_by_axis_1e18_per_ohm_m_s": {"a": {"300 K": [0.0035, 0.035, 0.35, 3.5], "600 K": [0.0029, 0.029, 0.29, 2.7], "900 K": [0.0023, 0.023, 0.23, 2.2]}, "b": {"300 K": [0.0083, 0.083, 0.8, 5.8], "600 K": [0.0046, 0.046, 0.45, 3.7], "900 K": [0.0032, 0.032, 0.31, 2.8]}, "c": {"300 K": [0.015, 0.15, 1.4, 8.5], "600 K": [0.0068, 0.068, 0.65, 4.9], "900 K": [0.0041, 0.041, 0.4, 3.4]}}, "fermi_level_below_the_valence_band_top_eV": {"300 K": [-0.13, -0.07, -0.01, 0.08], "600 K": [-0.34, -0.22, -0.1, 0.03], "900 K": [-0.57, -0.39, -0.21, -0.03]}, "conductivity_mass_in_electron_masses": {"300 K": [3.2, 3.2, 3.3, 4.7], "600 K": [5.9, 5.9, 6.1, 7.5], "900 K": [8.8, 8.8, 8.9, 10]}, "seebeck_mass_in_electron_masses": {"300 K": [3.3, 3.3, 3.3, 3.6], "600 K": [3.6, 3.6, 3.6, 3.6], "900 K": [3.5, 3.5, 3.5, 3.4]}, "highest_power_factor_over_relaxation_time_1e10_W_per_m_K2_s": {"300 K": 7.1, "600 K": 11, "900 K": 12}, "doping_at_that_power_factor_per_cm3": {"300 K": 4e+20, "600 K": 8e+20, "900 K": 1e+21}, "seebeck_coefficient_at_that_power_factor_microvolt_per_K": {"300 K": 157, "600 K": 183, "900 K": 206}, "gap_of_these_bands_eV": 4.29}, "ground_state": {"method": "r²SCAN", "program": "dft", "energy_above_hull_meV_per_atom": 2, "magnetic_order": "none"}, "notes_on_the_results": {"notes": ["The bands are r²SCAN's, corrected by a fit to HSE06's own levels at 38 k-points. Near the edges the fit misses a point that is left out of it by about 2 meV, on average.", "The bands have a gap of 4.29 eV, against a gap of 3.52 eV in r²SCAN with spin–orbit coupling.", "Within 0.3 eV of their top, the valence bands have maxima at Γ (one valley), at a point near k = (0.58, 0, 0.5) (2 valleys, 0.11 eV lower) and at the zone-boundary point k = (0.5, 0.5, 0) (2 valleys, 0.19 eV lower). Here k is in the reciprocal axes of the conventional cell. Valleys with a barrier of under 15 meV between them count as one.", "The highest power factor is sought among the dopings of 10¹⁷ to 10²¹ per cm³ that give the coefficient the carriers' own sign, and leave the Fermi level within 0.5 eV of the gap. At 900 K it is still rising at one of those limits.", "The remaining notes are on the crystal's structure and ground state.", "Without spin–orbit coupling, a wide gap in r²SCAN of an oxide of Bi is typically within about 10% of the measured edge of absorption."]}, "run_times": {"this_property": ["r²SCAN+SOC single point with band energies, 7 runs (24 atoms, 45 k-points): from 14 s (bands at 5 k-points) to 60 s (bands at 50 k-points) on 16 vCPUs (AMD EPYC), summing to 4.1 min.", "Gaussian-process model of a hybrid's correction to the bands, 3 runs: 1 to 2 s each on 4 vCPUs (AMD EPYC), summing to 4 s.", "HSE06+SOC single point with band energies, 3 runs (24 atoms, 16 k-points, light settings): from 1.8 min (bands at 9 k-points) to 2.5 min (bands at 12 k-points) on 32 vCPUs (AMD EPYC), summing to 6.2 min.", "BoltzTraP2, band interpolation and Boltzmann transport (24 atoms, 16 bands, 109 irreducible k-points): 5 s on 4 vCPUs (AMD EPYC).", "BoltzTraP2, band interpolation and search for valleys (24 atoms, 16 bands, 109 irreducible k-points): 2 s on 4 vCPUs (AMD EPYC).", "Together these used 4.4 vCPU-hours."]}}